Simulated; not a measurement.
{"formula": "La2H4Se", "space_group": "R-3m", "property": "band gap under pressure", "method": {"name": "r²SCAN, from cells of slightly less and more volume with the shape and atoms relaxed, at 0 K", "program": "dft", "known_error": "In our tests of r²SCAN on nine mostly stiff crystals without moments, the gap's dE/d ln V was on average 1.0 eV from the measured one and its dE/dP 7 meV per GPa, though a soft crystal's error per GPa can be many times that."}, "notes": ["The remaining notes are on the crystal's structure and ground state.", "The gap in r²SCAN is typically 20 to 30% too narrow, by our tests."], "caution": "Some of these results are doubtful; see the notes after them.", "values": {"gap_slope_with_pressure_meV_per_GPa": 2.2, "gap_slope_with_log_volume_eV": -0.16, "least_direct_gap_slope_with_log_volume_eV": -0.16, "hydrostatic_bulk_modulus_GPa": 71.3}, "structure": {"cell": {"a": 4.054, "c": 22.741}, "sites": [["La", "6c", 0, 0, 0.2431], ["H", "6c", 0, 0, 0.1361], ["H", "6c", 0, 0, 0.4328], ["Se", "3a", 0, 0, 0]], "relaxed_in": "r²SCAN", "starting_structure": "a calculated one, made by putting other elements into a structure from the Materials Project or the Crystallography Open Database and relaxing it with the learned potential PET-OMat"}, "ground_state": {"method": "r²SCAN", "program": "dft", "energy_above_hull_meV_per_atom": 0, "band_gap_eV": 2.5, "magnetic_order": "none"}, "notes_on_the_results": {"notes": ["With 2% less and more volume (steps of 0.02 in ln V), and the shape and atoms relaxed, the pressure changes by +1.48 and −1.37 GPa, which is a bulk modulus of 71.3 GPa. Each 1% of volume changes a by 0.31% and c by 0.39%.", "The r²SCAN gap changes by +1 meV when squeezed and by −6 meV when stretched, so dE/d ln V is −0.16 eV and dE/dP is 2.2 meV per GPa. The two sides differ, so that slope is rough.", "The gap stays direct, so the least direct gap has nearly the same slope.", "A slope of under 1 eV in the volume is within the method's error, so even its sign is unsure."]}, "run_times": {"this_property": ["r²SCAN relaxation in a fixed cell, 5 runs (7 atoms, 392 k-points): from 7 s (1 step) to 25 s (4 steps) on 4 vCPUs (Intel Xeon), summing to 72 s.", "r²SCAN single point with band energies, 3 runs (7 atoms, 100 k-points, bands at 39 k-points): 6 to 10 s each on 4 vCPUs (Intel Xeon), summing to 24 s.", "Together these used 6.4 vCPU-minutes."]}}